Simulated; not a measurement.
{"formula": "SeO2", "space_group": "Pmc2_1", "property": "point defect", "of": {"defect": "interstitial H"}, "method": {"name": "r²SCAN+rVV10 supercell at one k-point, searched from several starting structures in PBEsol, corrected for its size, and set against HSE06's band edges", "program": "VASP 6.6.1, with our DFT code for the band edges and the permittivity, and pydefect 0.10.1 for the correction", "known_error": "This sort of defect wasn't checked systematically, but donors' levels deeper than 0.1 eV were 0.4 eV from measured ones on average, and anion vacancies' 0.6 eV; formation energies were 0.5 eV off for Schottky and Frenkel pairs, nearly all in halides, and a like calculation of neutral oxygen vacancies was 0.8 eV off."}, "notes": ["Charges from +1 to −1 were calculated, in a supercell of 72 atoms whose images lie 10.0 Å apart. There, at one mean-value k-point, away from Γ, VASP relaxed eleven defect structures with PBEsol, and then, with r²SCAN+rVV10, the best at each charge that the defect held. A relaxation stops, often at its first step in the second functional, once it is predicted to gain under 4 meV more in the first or 8 meV in the second, and that gain is counted. One that runs out of steps may have up to 50 meV left. The size correction (after Kumagai and Oba) uses a static permittivity of 5.9 to 17.6 by axis.", "The remaining notes are on the crystal's structure and ground state.", "The gap in r²SCAN+rVV10 is typically 20 to 30% too narrow, by our tests."], "caution": "Some of these results are doubtful; see the notes after them.", "structure": {"cell": {"a": 5.082, "b": 4.487, "c": 7.329}, "sites": [["Se", "2a", 0, 0.1265, 0], ["Se", "2b", 0.5, 0.2542, 0.3788], ["O", "2a", 0, 0.2679, 0.205], ["O", "2b", 0.5, 0.3906, 0.9222], ["O", "4c", 0.2506, 0.1493, 0.5427]], "relaxed_in": "r²SCAN+rVV10", "starting_structure": "a calculated one from the Materials Project"}, "values": {"host_band_gap_eV": 5.2, "stable_charges": [1, 0, -1], "transition_levels": [{"charges": "+1/0", "above_valence_band_eV": 3.23, "below_conduction_band_eV": 1.96}, {"charges": "0/-1", "above_valence_band_eV": 3.26, "below_conduction_band_eV": 1.94}], "formation_energy_with_fermi_level_at_valence_band_top_eV": {"+1": -1.94, "0": 1.3, "-1": 4.56}, "formation_energy_with_fermi_level_in_mid_gap_eV": 0.66, "growth_for_these_energies": {"favours_the_defect": "most", "chemical_potentials_from_elements_at_0_K_eV": {"H": -1.07}, "in_equilibrium_with": ["elemental Se", "solid H₂SeO₃ from the Materials Project"]}, "unpaired_electrons": {"+1": 0, "0": 1, "-1": 0}, "capture_of_a_carrier": {"charge_before": 0, "captures": "hole", "zero_phonon_line_eV": 3.23, "relaxation_energy_eV": 1.66, "mean_phonon_energy_meV": 40, "huang_rhys_factor": 41.2, "classical_barrier_to_nonradiative_capture_eV": 0.37, "emission_peak_if_radiative_eV": 1.57, "emission_width_at_300_K_eV": 0.75}}, "ground_state": {"method": "r²SCAN+rVV10", "program": "our DFT code", "energy_above_hull_meV_per_atom": 0, "magnetic_order": "none"}, "notes_on_the_results": {"notes": ["The perfect crystal gains by a distortion that a defect or a carrier set off in another calculation, so it is probably unstable at 0 K, and these numbers are for the undistorted form.", "Aligned by the mean electrostatic potential, HSE06's valence-band top lies 0.62 eV below r²SCAN+rVV10's, and its conduction-band bottom 0.45 eV above r²SCAN+rVV10's, whose gap is 4.13 eV with the supercell's settings. Unless it is said below, a deep level stays put while those edges move, so its depth changes by that edge's shift.", "At a charge of +1, it has 1 O at 1.00 Å. At a charge of 0, with one unpaired electron and 57% of the atoms' spin on one Se, it has 1 O at 1.01 Å. At a charge of −1, it has 1 O at 1.00 Å, and one O atom has moved 1.2 Å off its site.", "From H₂ gas at 1000 K and 1 bar, whatever else that would form, H⁺ costs −2.29 eV with the Fermi level at the valence-band top.", "At a charge of 0 the defect can capture a hole from the valence-band top, which frees 3.23 eV. The atoms then move, by 8.2 amu^½ Å in mass-weighted distance, and give 1.66 eV to phonons, so the emission peaks at 1.57 eV. Of that relaxation, 0.14 eV is the correction for the cell's size, mostly for the ions' polarisation beyond it. The motion and its forces are only those within the cell. By the forces that set off that motion, the phonons' mean energy is 40 meV, and so the Huang–Rhys factor is 41. That makes the band 0.61 eV wide at half its height in the cold, and 0.75 eV at 300 K. The two states' parabolas cross 0.37 eV up, which is the classical barrier to capture without light. Any error in HSE06's gap passes into these energies. Stiff modes rule the phonons' mean energy, so the Huang–Rhys factor is a lower bound. In our tests in GaN, this method's emission peaks were 0.15 to 0.9 eV too low.", "At a charge of 0 and −1 at least one starting structure didn't settle, or rearranged the whole cell, and is left out. In r²SCAN+rVV10 the lowest state at a charge of −1 came from the proton's own structure, and lies 0.28 eV below the best from the other starting structures. From +1 to that state the H stays bonded to O, and one Se–O bond lengthens from 1.87 to 3.00 Å.", "H is bonded at −1 as it is at +1, so it isn't a hydride there, and the two electrons are on the host.", "H₂ and O₂ are taken as no richer than at 1000 K and 1 bar, and all else is at 0 K. Steam and hydrogen's other gaseous compounds are counted only as solids at 0 K, so in a crystal that hydrogen reduces easily the true formation energy is higher. With the Fermi level less than 1.94 eV above the valence-band top, or less than 0.64 eV below the conduction-band bottom, its energy is below zero, so it would form until it had pushed the Fermi level back.", "The charge 0 is stable by only 0.01 eV, which is within this method's error, so it may not be stable at all. Only its likeliest places were calculated, so a lower one may have been missed. Only the nearest neighbours are listed, so longer bonds may be left out. HSE06 often makes so wide a gap too narrow, by a few tenths of an eV or, in the widest, by over 2 eV, so levels may lie further from one edge or both than is given, and one just inside the true gap may be missed. The edges' error also passes into the formation energies of charged states, and of those with a shallow or localised carrier."]}, "run_times": {"this_property": ["Our DFT code, r²SCAN single point, 2 runs (12 atoms): 5 s (72 k-points) and 14 s (240 k-points) on 4 vCPUs.", "Our DFT code, r²SCAN single point with band energies, 3 runs (12 atoms): from 12 s (120 k-points, bands at 4 k-points) to 14 s (72 k-points, bands at 21 k-points) on 4 vCPUs, summing to 39 s.", "Our DFT code, HSE06 single point with band energies (12 atoms, 54 k-points, bands at 5 k-points): 38 s on 16 vCPUs (AMD EPYC).", "Our DFT code, r²SCAN DFPT Γ-point phonons, permittivity and Born charges with their ground state (12 atoms, 72 k-points, further k-points of its own for the field's response): 2.2 min on 4 vCPUs (Intel Xeon 6975P-C).", "pydefect, finite-size charge corrections, 14 runs: 1 to 3 s each on 4 vCPUs (AMD EPYC), summing to 39 s.", "Its runs, timed or not, include those on the perfect crystal, and any on an element, but not those behind its hull of competing phases."]}}